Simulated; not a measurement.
{"formula": "C30H26MnN4O4S2", "space_group": "P-1", "property": "electric field gradients and quadrupole couplings", "method": {"name": "r²SCAN+rVV10", "program": "dft", "known_error": "In our tests on 74 crystals, none a known magnet or with a U, 83 quadrupole couplings lay typically 10% from the measured ones, but small ones can be far off, and in four salts with nearly degenerate d orbitals Fe's Mössbauer splittings were mostly 1.6 to 3 times too large."}, "notes": ["The gradients are for atoms at rest. Vzz is the tensor's principal value of largest size. A coupling is the size of eQVzz/h, for the isotope's tabulated quadrupole moment Q (Stone, IAEA, INDC(NDS)-0833, 2021). A site's number counts its element's sites in the structure's order.", "The gradients are those of the magnetic state, whose order, uneven filling of the orbitals or slight distortion can give a site a gradient or an asymmetry that the structure's symmetry forbids. Where it makes a site's atoms differ, the largest is given. An NQR line leaves out the hyperfine field of that order, which would split it.", "Our tests had no ²H, and no ¹⁴N in a molecule. Where water or a CH₃, NH₃ or NH₄ group turns, a measured coupling is an average, and can be far smaller.", "The remaining notes are on the crystal's structure and ground state.", "Without a U, the gap in r²SCAN+rVV10 of a compound with moments on an open d shell can be several times too narrow.", "r²SCAN+rVV10 can choose the wrong magnetic order, or give one to a crystal that really has none."], "caution": "Some of these results are doubtful; see the notes after them.", "structure": {"cell": {"a": 8.921, "b": 9.02, "c": 9.305, "alpha": 88.82, "beta": 82.21, "gamma": 65.54}, "sites": [["N", "2i", 0.0197, 0.8127, 0.8552], ["N", "2i", 0.4864, 0.0162, 0.7406], ["H", "2i", 0.0151, 0.2328, 0.7425], ["H", "2i", 0.1684, 0.5867, 0.2055], ["H", "2i", 0.1636, 0.7239, 0.3449], ["H", "2i", 0.1388, 0.9082, 0.6073], ["H", "2i", 0.2066, 0.0657, 0.4111], ["H", "2i", 0.204, 0.3366, 0.0522], ["H", "2i", 0.2805, 0.2805, 0.6329], ["H", "2i", 0.2754, 0.4965, 0.8567], ["H", "2i", 0.2789, 0.1348, 0.2191], ["H", "2i", 0.3493, 0.4347, 0.4356], ["H", "2i", 0.3559, 0.6587, 0.6858], ["H", "2i", 0.363, 0.0457, 0.7756], ["H", "2i", 0.4295, 0.5684, 0.2337], ["Mn", "1a", 0, 0, 0], ["C", "2i", 0.0181, 0.7259, 0.7629], ["C", "2i", 0.1203, 0.714, 0.2427], ["C", "2i", 0.2655, 0.866, 0.5533], ["C", "2i", 0.3036, 0.954, 0.4413], ["C", "2i", 0.3346, 0.7602, 0.0883], ["C", "2i", 0.3325, 0.3122, 0.0132], ["C", "2i", 0.3685, 0.853, 0.9717], ["C", "2i", 0.3722, 0.3999, 0.9048], ["C", "2i", 0.3887, 0.7254, 0.5982], ["C", "2i", 0.4078, 0.2386, 0.5801], ["C", "2i", 0.4106, 0.1017, 0.1889], ["C", "2i", 0.4479, 0.3259, 0.4685], ["C", "2i", 0.4596, 0.637, 0.1464], ["C", "2i", 0.4594, 0.1868, 0.0778], ["C", "2i", 0.4677, 0.9002, 0.3737], ["O", "2i", 0.1684, 0.8071, 0.1344], ["O", "2i", 0.2498, 0.9668, 0.9171], ["S", "2i", 0.0113, 0.6101, 0.6358]], "relaxed_in": "r²SCAN+rVV10", "starting_structure": "a measured one from the Crystallography Open Database"}, "values": {"sites": {"N1": {"Vzz_1e21_V_per_m2": -3.04, "asymmetry": 0.11, "isotope": "14N", "quadrupole_coupling_size_MHz": 1.5, "highest_NQR_line_MHz": 1.17}, "N2": {"Vzz_1e21_V_per_m2": -3.57, "asymmetry": 0.82, "isotope": "14N", "quadrupole_coupling_size_MHz": 1.77, "highest_NQR_line_MHz": 1.69}, "H1": {"Vzz_1e21_V_per_m2": 2.8, "asymmetry": 0.1, "isotope": "2H", "quadrupole_coupling_size_MHz": 0.193, "highest_NQR_line_MHz": 0.15}, "H2": {"Vzz_1e21_V_per_m2": 2.68, "asymmetry": 0.07, "isotope": "2H", "quadrupole_coupling_size_MHz": 0.185, "highest_NQR_line_MHz": 0.142}, "H3": {"Vzz_1e21_V_per_m2": 2.66, "asymmetry": 0.07, "isotope": "2H", "quadrupole_coupling_size_MHz": 0.184, "highest_NQR_line_MHz": 0.141}, "H4": {"Vzz_1e21_V_per_m2": 2.87, "asymmetry": 0.06, "isotope": "2H", "quadrupole_coupling_size_MHz": 0.199, "highest_NQR_line_MHz": 0.152}, "H5": {"Vzz_1e21_V_per_m2": 2.81, "asymmetry": 0.09, "isotope": "2H", "quadrupole_coupling_size_MHz": 0.194, "highest_NQR_line_MHz": 0.15}, "H6": {"Vzz_1e21_V_per_m2": 2.85, "asymmetry": 0.08, "isotope": "2H", "quadrupole_coupling_size_MHz": 0.197, "highest_NQR_line_MHz": 0.152}, "H7": {"Vzz_1e21_V_per_m2": 2.85, "asymmetry": 0.08, "isotope": "2H", "quadrupole_coupling_size_MHz": 0.197, "highest_NQR_line_MHz": 0.151}, "H8": {"Vzz_1e21_V_per_m2": 2.89, "asymmetry": 0.09, "isotope": "2H", "quadrupole_coupling_size_MHz": 0.2, "highest_NQR_line_MHz": 0.154}, "H9": {"Vzz_1e21_V_per_m2": 2.75, "asymmetry": 0.09, "isotope": "2H", "quadrupole_coupling_size_MHz": 0.19, "highest_NQR_line_MHz": 0.147}, "H10": {"Vzz_1e21_V_per_m2": 2.88, "asymmetry": 0.06, "isotope": "2H", "quadrupole_coupling_size_MHz": 0.199, "highest_NQR_line_MHz": 0.152}, "H11": {"Vzz_1e21_V_per_m2": 2.92, "asymmetry": 0.07, "isotope": "2H", "quadrupole_coupling_size_MHz": 0.202, "highest_NQR_line_MHz": 0.155}, "H12": {"Vzz_1e21_V_per_m2": 2.96, "asymmetry": 0.15, "isotope": "2H", "quadrupole_coupling_size_MHz": 0.205, "highest_NQR_line_MHz": 0.161}, "H13": {"Vzz_1e21_V_per_m2": 2.91, "asymmetry": 0.08, "isotope": "2H", "quadrupole_coupling_size_MHz": 0.201, "highest_NQR_line_MHz": 0.155}, "Mn": {"Vzz_1e21_V_per_m2": 8.86, "asymmetry": 0.31, "Vzz_axis": "at 89° to its shortest bond (to N)", "isotope": "55Mn", "quadrupole_coupling_size_MHz": 70.7, "highest_NQR_line_MHz": 20.8}, "C1": {"Vzz_1e21_V_per_m2": -3.34, "asymmetry": 0.06}, "C2": {"Vzz_1e21_V_per_m2": 5.05, "asymmetry": 0.04}, "C3": {"Vzz_1e21_V_per_m2": 3.14, "asymmetry": 0.06}, "C4": {"Vzz_1e21_V_per_m2": 2.41, "asymmetry": 0.28}, "C5": {"Vzz_1e21_V_per_m2": -3.15, "asymmetry": 0.84}, "C6": {"Vzz_1e21_V_per_m2": 2.75, "asymmetry": 0.43}, "C7": {"Vzz_1e21_V_per_m2": 2.56, "asymmetry": 0.96}, "C8": {"Vzz_1e21_V_per_m2": 2.25, "asymmetry": 0.36}, "C9": {"Vzz_1e21_V_per_m2": 2.93, "asymmetry": 0.09}, "C10": {"Vzz_1e21_V_per_m2": 2.56, "asymmetry": 0.28}, "C11": {"Vzz_1e21_V_per_m2": 3.95, "asymmetry": 0.72}, "C12": {"Vzz_1e21_V_per_m2": 3.08, "asymmetry": 0.09}, "C13": {"Vzz_1e21_V_per_m2": 2.5, "asymmetry": 0.13}, "C14": {"Vzz_1e21_V_per_m2": 1.21, "asymmetry": 0.68}, "C15": {"Vzz_1e21_V_per_m2": -3.02, "asymmetry": 0.18}, "O1": {"Vzz_1e21_V_per_m2": 16.9, "asymmetry": 0.91, "isotope": "17O", "quadrupole_coupling_size_MHz": 10.5, "highest_NQR_line_MHz": 2.81}, "O2": {"Vzz_1e21_V_per_m2": 11.9, "asymmetry": 0.9, "isotope": "17O", "quadrupole_coupling_size_MHz": 7.39, "highest_NQR_line_MHz": 1.99}, "S": {"Vzz_1e21_V_per_m2": 20.5, "asymmetry": 0.03, "isotope": "33S", "quadrupole_coupling_size_MHz": 34.5, "highest_NQR_line_MHz": 17.2}}}, "ground_state": {"method": "r²SCAN+rVV10", "program": "dft", "energy_above_hull_meV_per_atom": 223, "magnetic_order": "ferromagnetic", "kind_of_order_is_decided_in_this_method": false}, "notes_on_the_results": {"notes": ["By Löwdin's projections, Mn's d orbitals hold 5.22 electrons, and dxy + dx²−y² − (dxz + dyz)/2 − dz² is +0.07, with z along the axis of Vzz. These counts move charge from anions to cations, so they compare only between sites with like neighbours, and to about 0.03 electron. A positive imbalance makes Vzz more positive, but uneven p orbitals, which aren't counted, often outweigh it.", "Where the asymmetry is near 1, Vzz's sign and axis say little.", "The remaining notes are on the crystal's structure and ground state.", "Its volume ends 5% smaller than in the measured structure from which it began. The calculation leaves out thermal and zero-point expansion.", "The magnetic order is undecided, since the lowest states are too close to rank with confidence. The spins lie 8.9 Å or more apart and hardly couple, so they would be paramagnetic at all but the lowest temperatures."]}, "run_times": {"this_property": ["r²SCAN+rVV10 single point with electric field gradients (67 atoms, 64 k-points, spin-polarised): 2.9 min on 16 vCPUs (AMD EPYC).", "r²SCAN+rVV10 single point (67 atoms, 64 k-points, spin-polarised): 2.5 min on 16 vCPUs (AMD EPYC).", "Together these used 87 vCPU-minutes."]}}